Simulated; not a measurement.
{"formula": "Cs3PdAu2Br9", "space_group": "P-3m1", "property": "Mössbauer parameters", "of": {"nucleus": "197Au"}, "method": {"name": "r²SCAN+rVV10", "program": "dft", "known_error": "In our tests on ten salts, and no alloy, its splittings missed the measured ones by 0.4 mm/s on average, and by as much where they were small."}, "notes": ["The parameters are for atoms at rest. They are calculated with harder PAW data than usual. Velocities are for the γ ray of 77.3 keV. The splitting has the sign of eQVzz, for the ground level's tabulated quadrupole moment Q of +547 mb (Stone, IAEA, INDC(NDS)-0833, 2021).", "Spin–orbit coupling is left out, which can move the gradients at and beside Au. In our tests it moved some heavy elements' by next to nothing, and Bi's in Bi₂Se₃ by over half.", "The line was fitted to shifts from −1.47 to +2.45 mm/s, so one outside that range may be further off."], "caution": "The crystal's structure or ground state is in some doubt; see the notes after the results.", "structure": {"cell": {"a": 7.528, "c": 9.198}, "sites": [["Cs", "1a", 0, 0, 0], ["Cs", "2d", "1/3", "2/3", 0.3326], ["Pd", "1b", 0, 0, 0.5], ["Au", "2d", "1/3", "2/3", 0.8294], ["Br", "3e", 0.5, 0, 0], ["Br", "6i", 0.1631, 0.8369, 0.6616]], "relaxed_in": "r²SCAN+rVV10", "starting_structure": "a calculated one from the Alexandria database"}, "values": {"sites": {"Au": {"isomer_shift_mm_per_s": null}}}, "ground_state": {"method": "r²SCAN+rVV10", "program": "dft", "energy_above_hull_meV_per_atom": 22, "magnetic_order": "none"}, "notes_on_the_results": {"notes": ["At Au the isomer shift comes out as −2.59 mm/s.", "At Au the calculation gives a quadrupole splitting of +0.02 mm/s, from Vzz = +0.156 along c and η = 0 (a coarser mesh of k-points changes it by 0.04 mm/s), with Vzz in 10²¹ V/m². The mesh changes the quadrupole splitting by more than its size, so it isn't given as a value.", "By Löwdin's projections, Au's d orbitals hold 9.57 electrons, and dxy + dx²−y² − (dxz + dyz)/2 − dz² is 0.00, with z along the axis of Vzz. These counts move charge from anions to cations, so they compare only between sites with like neighbours, and to about 0.03 electron. A positive imbalance makes Vzz more positive, but uneven p orbitals, which aren't counted, often outweigh it.", "The isomer shift is against a source in Pt, from the density at the nucleus by a straight line that is fitted to the measured shifts of 12 sites. It misses those by nearly a fifth of their range, so the shift isn't given as a value.", "The remaining notes are on the crystal's structure and ground state.", "In our runs, under 1% of the halogen-rich crystals that began from a measured structure were metals without moments. So the real crystal may distort, split its valences or take moments, and have a gap, though HSE06 seldom opened one in such a metal's own structure."]}, "run_times": {"this_property": ["r²SCAN+rVV10 single point with electric field gradients, 2 runs (15 atoms, 800 eV cutoff): 69 s (288 k-points) and 1.8 min (525 k-points) on 16 vCPUs (Intel Xeon).", "r²SCAN+rVV10 single point (15 atoms, 288 k-points): 27 s on 16 vCPUs (Intel Xeon).", "Together these used 54 vCPU-minutes."]}}